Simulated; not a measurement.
{"property": "capture of carriers at a defect's level", "host": "monoclinic HfO₂", "formula": "HfO2", "space_group": "P2_1/c", "defect": "Sr on a site of Hf next to W on a site of Hf", "symbol": "Sr_Hf–W_Hf", "level": "(-1/-2)", "series": ["Capture at the levels of Sr_Hf–W_Hf in monoclinic HfO₂", "Capture at the (-1/-2) level of Sr_Hf in monoclinic HfO₂, alone and with a neighbouring defect", "Capture at the (-1/-2) level of W_Hf in monoclinic HfO₂, alone and with a neighbouring defect"], "method": "Every value is calculated by DFT, and not measured, in our plane-wave PAW DFT code. Each is under its method's name: the screened hybrid HSE06; DD-r²SCAN, which is r²SCAN with a share of 1/ε∞ = 0.22 of unscreened exact exchange; the middle-range hybrid HISS; or plain r²SCAN, whose gap is too narrow. The cell has 144 sites, on r²SCAN's lattice, with one mean-value k-point and smooth cutoffs centred on 510 eV (HSE06 and HISS) and 540 eV (DD-r²SCAN and r²SCAN). Each charge's start came from a search of many sites, shapes and spins in r²SCAN and HSE06, on an earlier build. HSE06 relaxed those starts. To find two states that a downhill path joins, one charge's structure is then given the other charge and relaxed. Each method relaxed both states at those spins, and followed each along the line through the minima, with closed shells kept unpolarised. Lower electronic states were searched for at both minima's structures, and not at the other points. The points take a looser SCF tolerance than the default, which moved a test's energy by under 0.2 meV. Where the carrier leaves its orbital on the defect, the difference of the two curves is extended as a straight line. Levels have Kumagai and Oba's correction (Phys. Rev. B 89, 195205), and count from that method's own band edges. The ions beyond the cell are added, as a second vibration that a point charge displaces, to the relaxation energies, Huang–Rhys factors, light, barriers and cross-sections. Cross-sections follow Alkauskas, Yan and Van de Walle (Phys. Rev. B 90, 075202), on each method's anharmonic curves. All take HSE06's electron–phonon coupling with the bands within 26 meV of the edge, uncorrected for the cell's charge, and a point charge's Sommerfeld factor at HSE06's harmonic mean mass. That analysis is by our own code. There is no spin–orbit coupling, dispersion term, vibrational entropy or narrowing of the gap by vibrations.", "lab_check": {"result": "This kind missed most of the marks that were set before it was compared with measurements. Only its levels passed. The figures are HSE06's, mostly for Si, Ge and GaN, and no gate oxide or silicon nitride was checked.", "levels": "Passed in HSE06 and DD-r²SCAN, and missed in the other two. 55 of 57 were found, and missed by 0.13 eV on average (10% of the gap), and by up to 0.67. DD-r²SCAN's missed by 0.13, HISS's by 0.18 and r²SCAN's by 0.28. Differences within a host missed by 0.14 eV, which is 90% of their mean size, though those over 0.2 eV had the right sign in 93% of pairs. The only three in oxides (Ga₂O₃ and ZnO) were all about 0.4 eV too shallow (34 to 71% of their depth). HSE06's gaps of GaN and AlN are 8% too narrow, and the other hybrids' 5 to 16% too wide. Oxides' gaps may be further off.", "relaxation_energies": "Missed. 20 were too large by 0.17 eV on average (53% of the measured mean), as an offset and not a factor, and the other hybrids' were larger still. In GaN about 0.07 eV of that comes from how the measured ones are defined. Changes within a host were good to 28%, and those over 0.1 eV had the right sign in 96% of pairs. Ten phonon energies were 37% too low, largely as they leave out the ions beyond the cell.", "light": "Missed. All 16 energies were too low, by 0.45 eV on average (17%; DD-r²SCAN's missed by 12% and HISS's by 11%) and by up to 1.3 in ZnO, though changes over 0.2 eV within a host all had the right sign. Ten widths in GaN were within 11% on average, but their order was unreliable.", "cross_sections": "Missed badly. 30 of 44 got a value. The 16 that release under three times their relaxation energy were off by a median factor of 10, and by up to 10⁵. The other 14 were off by a median factor of about 6,000, and by up to 10¹⁰ or more, nearly all too low, as were all 7 at attractive centres.", "barriers": "Missed. The cross-sections' own had a value for only 11, which missed by 0.02 eV on average, or as much as their size. Of the 16 classical barriers on the curves, 8 were under 0.1 eV, and the rest were 0.12 to 2.3 eV. So a high barrier or a small cross-section here doesn't show that the real capture is slow."}, "known_error": "A random sample, of 69 levels of 25 defects, was repeated in HSE06 in a cell about twice as large, at one k-point. In gaps over 2 eV the levels moved by 0.3% of the gap on average, the relaxation energies by 1.5% of their mean and the barriers by 5% of theirs. In narrower gaps those were 1.3%, 7% and 27%, the last mostly in a few cases. Cross-sections typically moved under twofold, but at worst by over 10⁵ (in Ge). By the later, fuller set of those repeats, about one in nine distances between the minima, and one in seven Huang–Rhys factors, moved by 10% or more. Searching 26 crossings in all coordinates changed their barriers by about 20% of their mean, and lowered 5 by over 0.1 eV. In a small cell, VASP's HSE06 repeated 172 sums of the two relaxation energies to 0.3% of their mean in the wider gaps, and to 0.5% in the narrower. In one more it ended in another electronic state, and was 55% higher. A barrier that rests on an extended curve is rough. Searching 61 defects again, with three times the random moves, found a lower state at 7 of their 183 stable charges (4%).", "definitions": "Q is the mass-weighted distance along the straight line from the higher charge's minimum (x = 0) to the lower's (x = 1). A charge's relaxation energy is its energy at the other's structure above its own minimum. Its phonon energy is from the cell's curvature along Q about that minimum, and its Huang–Rhys factor counts the phonons in its relaxation. A barrier on the curves is the least classical energy at which the two states meet, with the carrier at its band's edge. Tunnelling or a crossing off the line can make a real activation energy far lower, and a repulsive centre's field adds to it. Marcus's is (released − λ)²/4λ, for the mean relaxation energy λ, where the two are within twofold. A capture is inverted if it releases more than the final charge's relaxation energy. Light's energies are vertical ones, between the level and that band's edge. They're given where they lie in the gap and both charges keep the carrier on the defect, and don't show that it glows. A width is at half height, for a Gaussian. It takes one vibration along the line for all those in the cell, and so is narrower than they would give wherever soft and stiff ones both take part. A cross-section is for direct capture by many phonons alone, into one final structure, and is the coefficient over √(3kT/m), with the density-of-states mass. It leaves out capture through excited or hydrogen-like states, other vibrations, Auger capture and light, so a real one can be far larger. The carrier is taken to be in its band, though many oxides trap holes by themselves. A host's atom between the sites, with an empty site beside it, has sometimes just swung aside by about 1 Å, with its bonds whole. A small v is a vacancy.", "notes_with_values_in_HSE06_unless_they_name_another_method": ["In this host HSE06 traps a hole with no defect, about 0.11 eV from its band's edge. So a defect binds one only by as much as its level is deeper than that."], "band_gap_eV": {"HSE06": 5.72, "DD-r²SCAN": 6.58, "HISS": 6.58, "r²SCAN": 4.59}, "level_above_valence_band_eV": {"HSE06": 4.02, "DD-r²SCAN": 4.32, "HISS": 4.46, "r²SCAN": 3.32}, "distance_between_the_minima_u½Å": {"HSE06": 1.78, "DD-r²SCAN": 1.82, "HISS": 1.73, "r²SCAN": 1.8}, "longest_move_of_an_atom_Å": {"HSE06": 0.18, "DD-r²SCAN": 0.2, "HISS": 0.19, "r²SCAN": 0.19}, "part_of_each_relaxation_energy_from_ions_beyond_the_cell_eV": 0.28, "states": [{"charge": -1, "net_spin_μB": 1, "structure_in_HSE06": "One W lies on a 7-fold site of Hf, with 7 O at 1.88 to 2.23 Å. One Sr lies on a 7-fold site of Hf, with 7 O at 2.27 to 2.46 Å. Those two atoms are 3.32 Å apart.", "relaxation_energy_eV": {"HSE06": 0.94, "DD-r²SCAN": 0.99, "HISS": 1.02, "r²SCAN": 0.87}, "phonon_energy_meV": {"HSE06": 42, "DD-r²SCAN": 43, "HISS": 46, "r²SCAN": 40}, "Huang_Rhys_factor": {"HSE06": 19.0, "DD-r²SCAN": 20.0, "HISS": 19.0, "r²SCAN": 18.0}}, {"charge": -2, "net_spin_μB": 2, "structure_in_HSE06": "One W lies on a 7-fold site of Hf, with 7 O at 1.95 to 2.23 Å. One Sr lies on a 7-fold site of Hf, with 7 O at 2.26 to 2.47 Å. Those two atoms are 3.34 Å apart.", "relaxation_energy_eV": {"HSE06": 0.96, "DD-r²SCAN": 1.02, "HISS": 1.05, "r²SCAN": 0.88}, "phonon_energy_meV": {"HSE06": 42, "DD-r²SCAN": 43, "HISS": 46, "r²SCAN": 40}, "Huang_Rhys_factor": {"HSE06": 19.0, "DD-r²SCAN": 20.0, "HISS": 20.0, "r²SCAN": 18.0}}], "electron_capture": {"reaction": "Sr_Hf–W_Hf(-1) + e⁻ → Sr_Hf–W_Hf(-2)", "centre": "repulsive", "energy_released_eV": {"HSE06": 1.7, "DD-r²SCAN": 2.26, "HISS": 2.12, "r²SCAN": 1.27}, "barrier_on_the_curves_eV": {"r²SCAN": 0.05}, "Marcus's_barrier_eV": {"HSE06": 0.15, "DD-r²SCAN": 0.4, "HISS": 0.28, "r²SCAN": 0.04}, "emitted_light_eV": {"HSE06": 0.74, "DD-r²SCAN": 1.24, "HISS": 1.07, "r²SCAN": 0.39}, "its_width_at_0_K_eV": {"HSE06": 0.54, "DD-r²SCAN": 0.55, "HISS": 0.57}, "absorbed_light_that_frees_the_carrier_eV": {"HSE06": 2.65, "DD-r²SCAN": 3.25, "HISS": 3.14, "r²SCAN": 2.14}, "doubts_on_the_cross_section": "With the coupling at Sr_Hf–W_Hf(-1) instead, HSE06 gives 1.5e-21 cm².", "direct_multiphonon_cross_section_at_300_K_cm²": {"HSE06": 3.4e-19, "DD-r²SCAN": 2.4e-21, "HISS": 2.3e-20, "r²SCAN": 3.5e-18}, "its_range_among_the_hybrids_in_decades": 2.2, "in_HSE06": {"coupling_eV_per_u½Å": 0.011, "coupling_taken_at": "Sr_Hf–W_Hf(-2)", "Sommerfeld_factor_at_300_K": 0.009, "coefficient_at_300_K_cm³_per_s": 3.2e-12, "cross_section_cm²": {"150 K": 4.7e-20, "450 K": 1.1e-18}, "its_activation_energy_near_300_K_eV": 0.08}}, "hole_capture": {"reaction": "Sr_Hf–W_Hf(-2) + h⁺ → Sr_Hf–W_Hf(-1)", "centre": "attractive", "energy_released_eV": {"HSE06": 4.02, "DD-r²SCAN": 4.32, "HISS": 4.46, "r²SCAN": 3.32}, "barrier_rests_on_an_extended_curve_in": "HSE06, DD-r²SCAN, HISS and r²SCAN", "barrier_on_the_curves_eV": {"HSE06": "over 2.5", "DD-r²SCAN": "over 2.5", "HISS": "over 2.5"}, "Marcus's_barrier_eV": {"HSE06": 2.47, "DD-r²SCAN": "over 2.5", "HISS": "over 2.5", "r²SCAN": 1.7}, "emitted_light_eV": {"HSE06": 3.07, "DD-r²SCAN": 3.33, "HISS": 3.44, "r²SCAN": 2.44}, "its_width_at_0_K_eV": {"HSE06": 0.53, "DD-r²SCAN": 0.54, "HISS": 0.55, "r²SCAN": 0.5}, "absorbed_light_that_frees_the_carrier_eV": {"HSE06": 4.98, "DD-r²SCAN": 5.34, "HISS": 5.51, "r²SCAN": 4.2}, "doubts_on_the_cross_section": "In HSE06 the capture releases over three times its relaxation energy, where one vibration gives far too little, and other routes usually take over. An attractive centre often captures much faster through its hydrogen-like states.", "direct_multiphonon_cross_section_at_300_K_cm²": {"HSE06": "under 1e-24", "DD-r²SCAN": "under 1e-24", "HISS": "under 1e-24", "r²SCAN": "under 1e-24"}, "in_HSE06": {"coupling_eV_per_u½Å": 0.012, "coupling_taken_at": "Sr_Hf–W_Hf(-1)", "Sommerfeld_factor_at_300_K": 30.0}}, "agreement_between_methods": {"the_level_lies": {"in the gap's upper half": "HSE06, DD-r²SCAN, HISS and r²SCAN"}, "the_lower_barrier_on_the_curves_is": {"the electron's": "HSE06, DD-r²SCAN, HISS and r²SCAN"}, "the_electron's_capture_is": {"inverted": "HSE06, DD-r²SCAN, HISS and r²SCAN"}, "the_hole's_capture_is": {"inverted": "HSE06, DD-r²SCAN, HISS and r²SCAN"}, "range_of_λ_among_the_hybrids_as_percent_of_its_mean": 8}, "atoms_in_HSE06": {"orbital_that_takes_the_carrier": "By Löwdin's projections at x = 0.5 and one k-point, which can make like atoms differ, it has 67% on W1 (mostly d), 5% on O1 (mostly p) and 5% on O3 (mostly p), and 1% on the half of the atoms that is furthest from the defect.", "bonds_and_near_distances_that_change_most_Å_from_-1_to_-2": ["O3–W1 1.953 → 2.073", "Hf3–O3 2.140 → 2.046", "Hf2–O1 2.033 → 1.955", "Hf1–O3 2.165 → 2.090", "O1–W1 1.882 → 1.954", "Hf4–O4 2.280 → 2.211"], "columns": "atom | place at x = 0, in Å from the defect's middle | move to x = 1, in Å | moments at x = 0 and 1, in μB | Bader charges likewise", "nearest_atoms": ["W1 | 1.22 -0.19 1.11 | 0.05 0.03 -0.01 | 0.74 1.50 | 2.86 2.48", "Sr1 | -1.22 0.19 -1.11 | 0.00 0.00 0.01 | 0.01 0.01 | 1.59 1.59", "O1 | 0.80 -0.76 -0.63 | -0.10 -0.15 0.02 | 0.01 0.05 | -1.25 -1.30", "O2 | -0.34 0.90 1.08 | -0.02 0.04 -0.03 | 0.06 0.06 | -1.25 -1.29", "O3 | 0.08 -1.62 1.79 | -0.04 -0.04 0.05 | 0.03 0.06 | -1.29 -1.32", "O4 | 1.85 1.28 2.49 | 0.02 0.06 0.07 | 0.02 0.04 | -1.36 -1.38", "O5 | 2.29 -1.15 2.68 | 0.05 -0.01 0.01 | 0.01 0.03 | -1.36 -1.38", "O6 | 2.92 -1.26 0.19 | 0.03 -0.01 -0.04 | 0.02 0.03 | -1.37 -1.38", "O7 | 2.29 1.37 -0.06 | 0.00 0.01 -0.01 | 0.01 0.03 | -1.38 -1.39", "O8 | -0.06 2.01 -1.82 | 0.01 -0.01 -0.01 | 0.00 0.00 | -1.34 -1.34", "O9 | -2.04 -1.34 -2.65 | 0.00 -0.01 0.00 | 0.00 0.00 | -1.40 -1.40", "O10 | -2.48 -1.41 0.19 | -0.01 -0.01 0.00 | 0.00 0.00 | -1.39 -1.39", "O11 | -2.91 1.49 0.04 | -0.03 0.00 -0.01 | 0.00 0.00 | -1.41 -1.41", "O12 | -2.48 1.42 -2.83 | 0.00 0.00 0.00 | 0.00 0.00 | -1.40 -1.41", "Hf1 | 0.78 -2.32 3.71 | -0.01 0.03 -0.03 | 0.01 0.02 | 2.77 2.76", "Hf2 | 1.70 -2.35 -1.51 | -0.02 0.01 0.01 | 0.01 0.02 | 2.77 2.75", "O13 | -0.09 -3.34 -1.76 | 0.01 -0.06 -0.04 | 0.00 0.00 | -1.37 -1.37", "Hf3 | -1.71 -2.76 1.53 | 0.04 0.02 0.01 | 0.01 0.01 | 2.76 2.75", "Hf4 | 0.77 2.87 3.71 | 0.01 -0.01 0.01 | 0.00 0.01 | 2.76 2.76"]}, "curves_in_HSE06": {"columns": "x | Q in u½Å | the cell's energy in eV above its own minimum, of Sr_Hf–W_Hf(-1) | of Sr_Hf–W_Hf(-2). Brackets mark a point that the curve leaves out, as one charge's electrons are changing their state there or before it, and a dash one that wasn't obtained.", "points": ["-1.89 | -3.37 | 2.613 | –", "-1.40 | -2.50 | 1.409 | (3.384)", "-0.93 | -1.66 | 0.607 | 2.437", "-0.46 | -0.82 | 0.144 | 1.423", "0.00 | 0.00 | 0.000 | 0.677", "0.25 | 0.45 | 0.042 | 0.382", "0.50 | 0.89 | 0.167 | 0.170", "0.75 | 1.34 | 0.373 | 0.043", "1.00 | 1.78 | 0.659 | 0.000", "1.45 | 2.59 | 1.375 | 0.140", "1.94 | 3.46 | (2.395) | 0.599", "2.44 | 4.36 | – | 1.398", "2.97 | 5.30 | – | 2.597"]}, "host_crystal": {"primitive_cell_Å": ["5.1136 0.0000 -0.0068", "0.0000 5.1816 0.0000", "-0.8647 0.0000 5.2237"], "supercell_matrix": [[-1, 2, -1], [1, 2, 1], [2, -1, -1]], "nearest_image_Å": 12.4, "means_over_directions_in_r²SCAN": {"optical_permittivity": 4.55, "static_permittivity": 17.6, "mean_longitudinal_optical_phonon_meV": 83}, "masses_of_one_band_and_valley_in_HSE06": {"electron": {"density_of_states": 1.6, "harmonic_mean": 1.3}, "hole": {"density_of_states": 3.1, "harmonic_mean": 2.7}}}, "run_times": ["HSE06 relaxation and search for lower electronic states in our DFT code, 3 runs (144 atoms): 31 to 53 s each on one H100.", "HSE06 in our DFT code: both charges' relaxations, the points of both curves, and the searches for lower electronic states (144 atoms): 350 s on one H100.", "HSE06 relaxation of the perfect supercell, and band edges in the primitive cell, in our DFT code (144 atoms): 19 s on one H200.", "HSE06 electron–phonon couplings with the band edges in our DFT code (144 atoms): 230 s on one H100.", "DD-r²SCAN in our DFT code: both charges' relaxations, the points of both curves, and the searches for lower electronic states (144 atoms): 444 s on one H100.", "DD-r²SCAN relaxation of the perfect supercell, and band edges in the primitive cell, in our DFT code (144 atoms): 17 s on one H200.", "HISS in our DFT code: both charges' relaxations, the points of both curves, and the searches for lower electronic states (144 atoms): 404 s on one H100.", "HISS relaxation of the perfect supercell, and band edges in the primitive cell, in our DFT code (144 atoms): 49 s on one H200.", "r²SCAN in our DFT code: both charges' relaxations, the points of both curves, and the searches for lower electronic states (144 atoms): 1,737 s on 32 vCPUs (AMD EPYC 9755).", "r²SCAN relaxation of the perfect supercell, and band edges in the primitive cell, in our DFT code (144 atoms): 20 s on 32 vCPUs (AMD EPYC)."]}